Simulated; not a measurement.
{"formula": "CsGaNpBr6", "space_group": "P312", "property": "orbital make-up of the electronic states", "method": {"name": "r²SCAN+U (U = 1 eV on Np), with Löwdin's projections of the states", "program": "dft", "known_error": "We haven't tested it with a U on an f shell, and without a U another choice of orbitals often changes a share by 10 to 60% of itself, and typically moves a centre by 0.1 eV, or by 0.3 for an early metal's d and 0.7 for a metal's p."}, "notes": ["The DFT code projects the states on free atoms' orbitals, made orthogonal by Löwdin's method, and our own script averages over energy, so counts and shares are approximate.", "A shell's centre is the mean energy of the middle 80% of its filled states, over all its element's atoms, and its marks are the means around their 10% and 90% points. Its count includes its share of the bonds, so a formally empty shell has one too.", "Energies are from the valence-band top, and states are counted down to −12 eV, or −17 for Cs 5p, Ga 4s, Ga 4p, Np 6d and Br 4p. A shell may have gaps between its marks, so its centre is a mean and needn't be a level. Weight in a distant band can pull a mark far out, and the centre too.", "The U lowers the filled states of the shell that it acts on and raises the empty ones, so these figures depend on its size.", "In reality the 5f states of Np are much changed by spin–orbit coupling and by correlation, which are left out, so their figures are only a rough guide.", "The shares of the highest filled and the lowest empty state are means over any states that are degenerate with them. Those within 0.3 eV can differ, since a flatter band nearby can outweigh that state.", "The rest of the states lies in shells that aren't named, such as most elements' outer s, or in no orbital, as between the atoms. Most metals' empty p shells aren't projected on, so their neighbours' counts and shares take in part of that weight.", "The empty d shell of Cs isn't projected on, so the other atoms' shares take in part of that weight.", "The d shell of Np is wide enough to take in part of the neighbours' states, so its weight in the filled states can be too high.", "These states are calculated without spin–orbit coupling, which would split Br 4p and Cs 5p.", "The remaining notes are on the crystal's structure and ground state.", "The ground state's moments on neptunium are the spins alone, without the orbital moments that spin–orbit coupling brings. The real moments on neptunium, and their order, may be quite different, or they may vanish.", "r²SCAN+U can choose the wrong magnetic order, or give one to a crystal that really has none."], "caution": "The crystal's structure or ground state is in some doubt; see the notes after the results.", "values": {"filled_shells": {"Cs 5p": {"electrons_per_atom": 6.0, "centre_eV": -7.5, "lower_mark_eV": -7.5, "upper_mark_eV": -7.5}, "Ga 4s": {"electrons_per_atom": 1.9, "centre_eV": -2.65, "lower_mark_eV": -4.5, "upper_mark_eV": -0.1}, "Ga 4p": {"electrons_per_atom": 0.9, "centre_eV": null, "lower_mark_eV": null, "upper_mark_eV": -1.6}, "Np 6d": {"electrons_per_atom": 2.2, "centre_eV": null, "lower_mark_eV": null, "upper_mark_eV": -1.8}, "Np 5f": {"electrons_per_atom": 3.8, "centre_eV": -1.7, "lower_mark_eV": -2.3, "upper_mark_eV": -0.9}, "Br 4p": {"electrons_per_atom": 5.3, "centre_eV": -2.03, "lower_mark_eV": -3.1, "upper_mark_eV": -1.2}}, "shares_within_0.3_eV_of_the_valence_band_top_percent": {"Br 4p": 48, "Ga 4s": 38, "Np 5f": 8, "Np 6d": 4, "the rest": 2}, "shares_within_0.3_eV_of_the_conduction_band_bottom_percent": {"Np 5f": 83, "Br 4p": 15, "Ga 4s": 1, "the rest": 1}, "shares_of_the_highest_filled_state_percent": {"Br 4p": 52, "Ga 4s": 35, "Np 5f": 6, "Np 6d": 5, "the rest": 3}, "shares_of_the_lowest_empty_state_percent": {"Np 5f": 86, "Br 4p": 12, "the rest": 2}, "other_spins_edge_below_the_valence_band_top_eV": 0.11, "other_spins_edge_above_the_conduction_band_bottom_eV": 0.82, "top_and_bottom_have_opposite_spins": false}, "structure": {"cell": {"a": 7.759, "c": 7.652}, "sites": [["Cs", "1a", 0, 0, 0], ["Ga", "1d", "1/3", "2/3", 0.5], ["Np", "1f", "2/3", "1/3", 0.5], ["Br", "6l", 0.3855, 0.0289, 0.7083]], "relaxed_in": "r²SCAN+U (U = 1 eV on Np)", "starting_structure": "a calculated one from the Alexandria database"}, "ground_state": {"method": "r²SCAN+U", "program": "dft", "energy_above_hull_meV_per_atom": 170, "magnetic_order": "ferromagnetic", "kind_of_order_is_decided_in_this_method": false}, "notes_on_the_results": {"notes": ["Part of Ga 4p lies far down, among the s bands, which pull its lower mark down to −14.2 eV, and can pull its centre too, which comes out at −4.11 eV, so neither is given as a value.", "Part of Np 6d lies far down, among the s bands, which pull its lower mark down to −14.3 eV, and can pull its centre too, which comes out at −4.29 eV, so neither is given as a value.", "The highest energy at which Cs 5p holds most of the states is −7.48 eV, and the next band begins 2.95 eV above that.", "The remaining notes are on the crystal's structure and ground state.", "The magnetic order is undecided, since the lowest states are too close to rank with confidence. The spins lie 7.7 Å or more apart and hardly couple, so they would be paramagnetic at all but the lowest temperatures.", "The gap depends on the order: in r²SCAN+U and on the same k-points, another state, with opposed spins and no net moment, has a gap that is 0.07 eV wider.", "The electrons with a U may settle in several states, and this is the lowest that a search found in this cell."]}, "run_times": {"this_property": ["r²SCAN+U single point with density of states (9 atoms, 4×4×4 k-mesh, 648-point k-mesh for the density of states, spin-polarised): 67 s on 16 vCPUs (Intel Xeon)."]}}